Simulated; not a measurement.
{"material": "amorphous MgTiO₃ on Si", "family": "amorphous insulators on silicon, germanium and other cubic channels", "design": {"channel": "Si", "host": "Mg", "guest": "Ti", "share": 0.5, "nitrogen": 0}, "what": "one cell of amorphous MgTiO₃", "formula": "Mg23Ti23O69", "method": "Quenched from the melt with the learned potential PET-MAD, which also gave the vibrations, and relaxed with its cell in r²SCAN (our DFT code). The gap with vibrations is from one snapshot, so its difference from the gap at rest is noisy. A gap is at Γ. It passes over one filled level for every 20 anions, and up to as many empty ones that are spread over fewer than ten atoms. The optical permittivity is from r²SCAN in VASP.", "check_against_measurements": {"summary": "This method failed its check, against internal photoemission from one group on 12 channels and photoemission from seven groups on silicon. Between channels, a change in the insulator's conduction edge over the channel's valence edge was 0.68 eV off (root mean square), where 0.5 was allowed and predicting no change gives 0.70. A change of insulator was 0.69 eV off for electrons, against 0.64, and 0.87 for holes, against 0.92. Without silica, both were about twice as far off as predicting no change. Against internal photoemission, the conduction edges of insulators other than silica lay 0.5 eV too low on silicon, on average, and 0.5 eV too high on germanium. Barriers for holes were 0.7 eV too high on average, and Al₂O₃'s and HfO₂'s on silicon 0.9 to 2.3 eV too high. Nine of the alloy channels weren't compared, SiGe among them. The channel's gap, which the barrier for electrons subtracts, is unchecked, as are the density, the permittivity and the bonds.", "properties": {}}, "caveats": ["By our own rule, a cell is partly crystallised if its cations' strongest Bragg peak is over half a perfect crystal's. Glassy ones have 0.15 to 0.4 of it, and some lie between.", "The hybrid's gaps of these glasses can miss those of real films by about 2 eV either way. Silica's is 9.9 eV against a measured 8.9 (Afanas'ev and Stesmans, 2000)."], "quench_ps": 14.7, "partly_crystallised": false, "density_g_cm3": 3.243, "optical_permittivity_zz": 3.655, "gap_ev": {"r2scan": 3.549, "hse06": 4.8, "dielectric_dependent_pbe0": 5.81, "dielectric_dependent_pbe0_with_vibrations": 5.37}, "cations": {"Mg": {"anions_around": 4.783, "median_bond_angstrom": 2.04}, "Ti": {"anions_around": 5.261, "median_bond_angstrom": 1.891}}, "largest_force_left_ev_angstrom": 0.016, "structure_from_learned_potential": {"lattice_angstrom": [[11.241, 0.0, 0.0], [0.0, 11.241, 0.0], [0.0, 0.0, 11.241]], "sites_fractional": [["O", 0.1768, 0.9679, 0.9336], ["Ti", 0.703, 0.3309, 0.0402], ["Ti", 0.8432, 0.4112, 0.4971], ["O", 0.3054, 0.2542, 0.2075], ["O", 0.9458, 0.0583, 0.3037], ["O", 0.9466, 0.3514, 0.7941], ["O", 0.5785, 0.6704, 0.5219], ["Mg", 0.4164, 0.9169, 0.2868], ["O", 0.1783, 0.4071, 0.2811], ["O", 0.9953, 0.8858, 0.7755], ["O", 0.5072, 0.1964, 0.7604], ["O", 0.5069, 0.6371, 0.0464], ["O", 0.8499, 0.2504, 0.4517], ["O", 0.6078, 0.9942, 0.9204], ["O", 0.3892, 0.1805, 0.5264], ["Ti", 0.6872, 0.9171, 0.2474], ["Ti", 0.6184, 0.5364, 0.5945], ["O", 0.8919, 0.6986, 0.3453], ["O", 0.9438, 0.6098, 0.785], ["Ti", 0.019, 0.9145, 0.9298], ["Mg", 0.767, 0.0585, 0.9163], ["Mg", 0.2272, 0.2526, 0.5447], ["Ti", 0.4023, 0.2015, 0.0821], ["Ti", 0.5097, 0.6679, 0.2056], ["Mg", 0.7793, 0.4248, 0.8194], ["O", 0.724, 0.3563, 0.2049], ["Mg", 0.3422, 0.6625, 0.996], ["Mg", 0.2235, 0.9694, 0.59], ["Mg", 0.4247, 0.7508, 0.494], ["O", 0.2137, 0.6336, 0.1154], ["O", 0.2284, 0.8356, 0.7019], ["O", 0.362, 0.6273, 0.5946], ["O", 0.7261, 0.0672, 0.2077], ["O", 0.5492, 0.8489, 0.1805], ["O", 0.7667, 0.3439, 0.6537], ["Mg", 0.7224, 0.6856, 0.4032], ["O", 0.3489, 0.2431, 0.9382], ["O", 0.4348, 0.5094, 0.2455], ["O", 0.199, 0.6949, 0.8833], ["Ti", 0.5093, 0.3081, 0.514], ["O", 0.0859, 0.193, 0.8899], ["Mg", 0.7003, 0.9116, 0.5577], ["O", 0.7827, 0.8192, 0.6755], ["O", 0.9807, 0.4765, 0.5683], ["Mg", 0.4977, 0.9201, 0.0269], ["O", 0.3978, 0.7326, 0.3181], ["O", 0.6192, 0.1855, 0.5264], ["O", 0.5018, 0.3084, 0.3455], ["Ti", 0.926, 0.7417, 0.1859], ["Mg", 0.6141, 0.189, 0.2641], ["Mg", 0.8882, 0.4374, 0.1868], ["Mg", 0.2515, 0.1205, 0.8534], ["O", 0.1904, 0.1226, 0.6772], ["O", 0.6533, 0.4305, 0.466], ["O", 0.9716, 0.5892, 0.1345], ["Ti", 0.0517, 0.4742, 0.7592], ["O", 0.7947, 0.2052, 0.0029], ["Mg", 0.23, 0.5304, 0.5298], ["Ti", 0.4803, 0.0497, 0.497], ["O", 0.5086, 0.4175, 0.64], ["O", 0.9744, 0.7277, 0.5813], ["Ti", 0.062, 0.2201, 0.7353], ["Ti", 0.3411, 0.3918, 0.3042], ["O", 0.1057, 0.2085, 0.4089], ["O", 0.3447, 0.8365, 0.0173], ["Ti", 0.9506, 0.1182, 0.453], ["Mg", 0.9425, 0.9075, 0.6086], ["O", 0.3935, 0.5151, 0.8418], ["O", 0.8325, 0.4289, 0.0026], ["O", 0.3226, 0.3925, 0.4698], ["O", 0.69, 0.5805, 0.7507], ["O", 0.0912, 0.4781, 0.9246], ["Ti", 0.5461, 0.0506, 0.7773], ["O", 0.898, 0.4745, 0.3617], ["Mg", 0.8856, 0.1198, 0.142], ["O", 0.3847, 0.9977, 0.8197], ["Ti", 0.3207, 0.6272, 0.7492], ["O", 0.6462, 0.6162, 0.2645], ["O", 0.0084, 0.7726, 0.0153], ["Ti", 0.1005, 0.9711, 0.308], ["O", 0.5563, 0.9733, 0.6244], ["O", 0.9116, 0.0063, 0.9993], ["O", 0.0488, 0.8309, 0.2436], ["Ti", 0.7705, 0.1839, 0.6209], ["O", 0.1391, 0.0856, 0.1894], ["Ti", 0.9859, 0.6149, 0.4549], ["O", 0.9932, 0.2844, 0.1552], ["O", 0.3694, 0.9272, 0.4867], ["Mg", 0.9814, 0.3199, 0.9715], ["O", 0.6896, 0.8557, 0.3963], ["Ti", 0.8299, 0.6711, 0.6826], ["O", 0.7874, 0.588, 0.5429], ["O", 0.4214, 0.7425, 0.8188], ["O", 0.8302, 0.0224, 0.5246], ["O", 0.6172, 0.4029, 0.9094], ["O", 0.1489, 0.3514, 0.6789], ["Mg", 0.4614, 0.3463, 0.8312], ["Mg", 0.6054, 0.4469, 0.2944], ["Ti", 0.3035, 0.86, 0.8499], ["Mg", 0.2454, 0.9635, 0.0983], ["O", 0.4006, 0.0438, 0.1094], ["Mg", 0.5605, 0.5738, 0.8898], ["O", 0.7927, 0.8256, 0.1615], ["O", 0.947, 0.1599, 0.6372], ["Ti", 0.1274, 0.2528, 0.2484], ["O", 0.531, 0.0411, 0.3438], ["O", 0.729, 0.0995, 0.7486], ["O", 0.0759, 0.9761, 0.4806], ["Ti", 0.0921, 0.6205, 0.014], ["Mg", 0.0855, 0.7335, 0.7329], ["O", 0.1648, 0.5801, 0.6877], ["O", 0.1385, 0.6298, 0.4115], ["Mg", 0.2187, 0.721, 0.2737], ["O", 0.2471, 0.9041, 0.2685], ["O", 0.5525, 0.2479, 0.1018]]}, "structure_after_r2scan": {"lattice_angstrom": [[11.428, -0.005, 0.258], [-0.005, 11.328, 0.089], [0.258, 0.089, 10.938]], "sites_fractional": [["O", 0.1743, 0.9663, 0.9299], ["Ti", 0.7018, 0.325, 0.0463], ["Ti", 0.841, 0.4131, 0.4995], ["O", 0.3195, 0.2383, 0.2265], ["O", 0.9552, 0.0788, 0.3], ["O", 0.9466, 0.3512, 0.7975], ["O", 0.5753, 0.6673, 0.5253], ["Mg", 0.4058, 0.919, 0.2867], ["O", 0.1905, 0.4024, 0.2503], ["O", 0.997, 0.889, 0.7696], ["O", 0.5155, 0.2019, 0.754], ["O", 0.5085, 0.6529, 0.0432], ["O", 0.8592, 0.2568, 0.4564], ["O", 0.5988, 0.9955, 0.9247], ["O", 0.3977, 0.1844, 0.5332], ["Ti", 0.6815, 0.9193, 0.2496], ["Ti", 0.6203, 0.5375, 0.5999], ["O", 0.8939, 0.7076, 0.3424], ["O", 0.9363, 0.61, 0.7871], ["Ti", 0.0182, 0.9172, 0.9263], ["Mg", 0.7602, 0.054, 0.9194], ["Mg", 0.2331, 0.2543, 0.542], ["Ti", 0.409, 0.1829, 0.0934], ["Ti", 0.5126, 0.6673, 0.2098], ["Mg", 0.7815, 0.4257, 0.8245], ["O", 0.7226, 0.3487, 0.2142], ["Mg", 0.3424, 0.6582, 0.9967], ["Mg", 0.2138, 0.9745, 0.5845], ["Mg", 0.4241, 0.7505, 0.5026], ["O", 0.2096, 0.633, 0.1166], ["O", 0.2231, 0.8402, 0.6942], ["O", 0.3543, 0.618, 0.5898], ["O", 0.7322, 0.066, 0.2135], ["O", 0.5472, 0.8462, 0.188], ["O", 0.7658, 0.3405, 0.662], ["Mg", 0.723, 0.6912, 0.4025], ["O", 0.3554, 0.231, 0.9481], ["O", 0.442, 0.5073, 0.2397], ["O", 0.2037, 0.6939, 0.8797], ["Ti", 0.5266, 0.2989, 0.5278], ["O", 0.091, 0.1998, 0.8944], ["Mg", 0.7042, 0.9255, 0.5633], ["O", 0.7826, 0.8218, 0.6747], ["O", 0.9735, 0.483, 0.5735], ["Mg", 0.4956, 0.9024, 0.0287], ["O", 0.3974, 0.7283, 0.3238], ["O", 0.6343, 0.1808, 0.5189], ["O", 0.507, 0.3136, 0.3597], ["Ti", 0.9192, 0.7495, 0.1753], ["Mg", 0.622, 0.1901, 0.2773], ["Mg", 0.8857, 0.4364, 0.1862], ["Mg", 0.2503, 0.1218, 0.8554], ["O", 0.19, 0.1267, 0.6744], ["O", 0.6649, 0.4307, 0.4714], ["O", 0.9657, 0.5926, 0.1324], ["Ti", 0.0426, 0.4777, 0.7507], ["O", 0.7899, 0.2019, 0.0007], ["Mg", 0.221, 0.5301, 0.5291], ["Ti", 0.4756, 0.0466, 0.4979], ["O", 0.5098, 0.4193, 0.6457], ["O", 0.9741, 0.7285, 0.5794], ["Ti", 0.0629, 0.2239, 0.7369], ["Ti", 0.3455, 0.3878, 0.3006], ["O", 0.112, 0.2162, 0.4098], ["O", 0.3432, 0.8317, 0.0065], ["Ti", 0.9606, 0.1256, 0.4535], ["Mg", 0.9409, 0.9056, 0.6027], ["O", 0.396, 0.5177, 0.8559], ["O", 0.83, 0.4253, 0.0069], ["O", 0.3047, 0.3967, 0.4607], ["O", 0.6888, 0.5792, 0.7562], ["O", 0.0864, 0.4818, 0.9229], ["Ti", 0.5427, 0.0533, 0.7786], ["O", 0.902, 0.48, 0.3604], ["Mg", 0.8866, 0.123, 0.1384], ["O", 0.3821, 0.0011, 0.8114], ["Ti", 0.3189, 0.62, 0.7512], ["O", 0.6471, 0.6161, 0.2674], ["O", 0.0058, 0.7692, 0.0026], ["Ti", 0.0974, 0.973, 0.2979], ["O", 0.5517, 0.9722, 0.624], ["O", 0.9073, 0.0065, 0.9954], ["O", 0.0234, 0.8641, 0.2141], ["Ti", 0.778, 0.1825, 0.6244], ["O", 0.1537, 0.086, 0.1836], ["Ti", 0.9813, 0.6166, 0.4498], ["O", 0.9966, 0.2857, 0.1536], ["O", 0.3645, 0.9304, 0.4833], ["Mg", 0.9888, 0.3293, 0.9732], ["O", 0.6915, 0.8599, 0.4022], ["Ti", 0.8282, 0.6741, 0.6835], ["O", 0.7872, 0.5943, 0.5422], ["O", 0.4161, 0.7438, 0.794], ["O", 0.837, 0.0287, 0.5238], ["O", 0.6163, 0.3997, 0.9185], ["O", 0.1449, 0.3553, 0.6713], ["Mg", 0.4649, 0.3447, 0.8399], ["Mg", 0.6072, 0.4487, 0.3015], ["Ti", 0.3035, 0.8589, 0.8374], ["Mg", 0.2449, 0.9528, 0.0924], ["O", 0.3992, 0.025, 0.1203], ["Mg", 0.5634, 0.5676, 0.8972], ["O", 0.7821, 0.8219, 0.1571], ["O", 0.9463, 0.1608, 0.6472], ["Ti", 0.1326, 0.2525, 0.2425], ["O", 0.5312, 0.039, 0.3415], ["O", 0.7243, 0.0855, 0.7451], ["O", 0.0729, 0.9796, 0.4775], ["Ti", 0.0911, 0.6192, 0.014], ["Mg", 0.0841, 0.7357, 0.7303], ["O", 0.1606, 0.5824, 0.6909], ["O", 0.1342, 0.6255, 0.4069], ["Mg", 0.2297, 0.7085, 0.2762], ["O", 0.2355, 0.8864, 0.2674], ["O", 0.555, 0.234, 0.1109]]}, "run_times": ["r²SCAN and HSE06 on the channel's crystal in our DFT code (8 atoms): 26 s on 16 vCPUs (Intel Xeon).", "melt, quench and vibrations of the glass with PET-MAD, 6 runs (115 atoms): 2,374 to 3,459 s each on 4 vCPUs (AMD EPYC).", "r²SCAN relaxation of the glass in our DFT code, 6 runs (115 atoms): 113 to 442 s each on 16 vCPUs (AMD EPYC, Intel Xeon).", "levels of the glass in our DFT code, once with HSE06 and twice with dielectric-dependent PBE0, 6 runs (115 atoms): 313 to 863 s each on 16 vCPUs (AMD EPYC, Intel Xeon).", "melt and quench of the insulator on the channel with PET-MAD, 10 runs (229 atoms): 734 to 1,355 s each on 16 vCPUs (AMD EPYC, Intel Xeon).", "r²SCAN relaxation of the stack in our DFT code, 10 runs (229 atoms): 130 to 315 s each on 16 vCPUs (AMD EPYC, Intel Xeon)."]}